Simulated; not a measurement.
{"material": "amorphous P₀.₉Tb₀.₁O₂.₄ on GaN", "family": "amorphous insulators on GaN and silicon carbide", "design": {"channel": "GaN", "host": "P", "guest": "Tb", "share": 0.1, "nitrogen": 0}, "what": "one cell of amorphous P₀.₉Tb₀.₁O₂.₄", "formula": "Tb3O77P29", "method": "Quenched from the melt with the learned potential PET-MAD, which also gave the vibrations, and relaxed with its cell in r²SCAN (our DFT code). The gap with vibrations is from one snapshot, so its difference from the gap at rest is noisy. A gap is at Γ. It passes over one filled level for every 20 anions, and up to as many empty ones that are spread over fewer than ten atoms. The optical permittivity is from r²SCAN in VASP.", "check_against_measurements": {"summary": "Barriers for holes were compared with 18 photoemission values from three groups, mostly of simple oxides on GaN. A change of insulator within one group's values was 0.63 eV off, against 1.03 eV for predicting no change, but among the metal oxides alone it was hardly better than predicting no change. Barriers for electrons failed the same check (1.6 eV off, no better than no change), and oxynitrides, the interface's own dipole and the other properties are unchecked.", "properties": {"barrier for holes": {"bar": "missed, with an error in a change of 0.63 eV, where 0.5 was allowed and predicting no change gives 1.03", "least_change_taken_as_resolved": "0.65 eV"}}, "failed": {"barrier for electrons": "an error in a change of 1.63 eV, against a bar of 0.50 and 1.60 for predicting no change"}}, "known_limit": "Against 12 measured cases on GaN and SiC, ten of this method's conduction edges were within about 0.8 eV, as often high as low. MgO's was about 3 eV too low, and that of an oxide of Al and Ti 1.5 eV too high. So a change in the barrier for electrons between insulators was no better than predicting none. Where our DFT code holds a lanthanide's 4f shell in the core, it uses pslibrary's PAW files with an added f projector. That projector was set by agreement with VASP, so a repeat in VASP isn't wholly independent.", "caveats": ["The learned potential treated Tb as Y. DFT has Tb with its 4f shell in the core, so the edges leave out any 4f levels.", "By our own rule, a cell is partly crystallised if its cations' strongest Bragg peak is over half a perfect crystal's. Glassy ones have 0.15 to 0.4 of it, and some lie between.", "The hybrid's gaps of these glasses can miss those of real films by about 2 eV either way. Silica's is 9.9 eV against a measured 8.9 (Afanas'ev and Stesmans, 2000), and MgO's barriers on GaN are 2.3 eV for holes and 0.1 for electrons, against a measured 1.2 and 2.8 (Supardan and colleagues, 2019)."], "quench_ps": 13.8, "partly_crystallised": false, "density_g_cm3": 2.239, "optical_permittivity_zz": 2.019, "gap_ev": {"r2scan": 5.522, "hse06": 6.618, "dielectric_dependent_pbe0": 10.016, "dielectric_dependent_pbe0_with_vibrations": 9.31}, "cations": {"P": {"anions_around": 4.0, "median_bond_angstrom": 1.578}, "Tb": {"anions_around": 7.0, "median_bond_angstrom": 2.353}}, "largest_force_left_ev_angstrom": 0.092, "structure_from_learned_potential": {"lattice_angstrom": [[12.727, 0.0, 0.0], [0.0, 12.727, 0.0], [0.0, 0.0, 12.727]], "sites_fractional": [["O", 0.2203, 0.5111, 0.6653], ["O", 0.9941, 0.1449, 0.8544], ["O", 0.513, 0.8051, 0.6487], ["O", 0.7697, 0.9899, 0.7694], ["O", 0.9772, 0.9784, 0.6863], ["O", 0.9156, 0.3034, 0.84], ["O", 0.449, 0.3841, 0.9698], ["O", 0.0109, 0.3144, 0.3683], ["P", 0.6687, 0.8587, 0.9916], ["O", 0.5705, 0.9124, 0.3273], ["P", 0.9444, 0.209, 0.7532], ["O", 0.4997, 0.0481, 0.2003], ["O", 0.0135, 0.2362, 0.6677], ["P", 0.806, 0.4931, 0.4223], ["Tb", 0.7533, 0.1136, 0.0716], ["O", 0.7444, 0.8078, 0.0771], ["P", 0.2463, 0.0106, 0.5258], ["O", 0.3569, 0.6986, 0.586], ["O", 0.3929, 0.1752, 0.4257], ["O", 0.6437, 0.9689, 0.0166], ["P", 0.3217, 0.2256, 0.5186], ["P", 0.2756, 0.4727, 0.758], ["P", 0.4517, 0.7858, 0.9537], ["O", 0.3563, 0.4021, 0.1519], ["O", 0.8732, 0.4334, 0.1439], ["O", 0.738, 0.397, 0.4124], ["P", 0.9717, 0.2409, 0.9331], ["O", 0.4208, 0.6651, 0.9661], ["O", 0.3956, 0.8651, 0.0115], ["O", 0.0074, 0.4966, 0.2848], ["P", 0.4688, 0.8326, 0.3465], ["O", 0.5103, 0.7326, 0.2815], ["O", 0.9653, 0.7278, 0.4101], ["O", 0.1824, 0.039, 0.4209], ["O", 0.222, 0.215, 0.839], ["O", 0.9132, 0.2154, 0.0292], ["P", 0.4994, 0.2128, 0.3737], ["O", 0.0819, 0.7465, 0.2091], ["O", 0.199, 0.4156, 0.8387], ["P", 0.1942, 0.305, 0.9018], ["O", 0.4038, 0.4541, 0.5483], ["O", 0.836, 0.162, 0.7241], ["O", 0.3722, 0.8797, 0.3105], ["Tb", 0.5968, 0.4781, 0.4914], ["P", 0.0369, 0.9423, 0.5967], ["P", 0.0626, 0.761, 0.4611], ["P", 0.4931, 0.1664, 0.1463], ["O", 0.337, 0.9439, 0.5146], ["O", 0.9445, 0.7868, 0.0585], ["O", 0.6388, 0.1396, 0.7335], ["Tb", 0.2591, 0.5528, 0.4875], ["O", 0.8582, 0.9703, 0.0875], ["P", 0.4673, 0.7245, 0.5607], ["P", 0.4389, 0.3781, 0.6317], ["O", 0.592, 0.9185, 0.7803], ["O", 0.1519, 0.6899, 0.4845], ["O", 0.7539, 0.1326, 0.9023], ["O", 0.5758, 0.7785, 0.9877], ["O", 0.3676, 0.3936, 0.7363], ["O", 0.5681, 0.1067, 0.374], ["O", 0.9222, 0.624, 0.163], ["O", 0.553, 0.3868, 0.6512], ["P", 0.8559, 0.8567, 0.1094], ["P", 0.4573, 0.6195, 0.3102], ["O", 0.2488, 0.3066, 0.4875], ["O", 0.4025, 0.9587, 0.7323], ["O", 0.0778, 0.3027, 0.953], ["O", 0.4762, 0.2339, 0.2556], ["O", 0.6039, 0.1899, 0.1106], ["O", 0.0319, 0.0106, 0.2866], ["O", 0.8205, 0.5441, 0.3061], ["P", 0.7114, 0.8832, 0.7686], ["O", 0.4064, 0.2596, 0.604], ["O", 0.7398, 0.8053, 0.6919], ["O", 0.8801, 0.8114, 0.222], ["O", 0.0045, 0.9938, 0.4864], ["O", 0.221, 0.6861, 0.9361], ["O", 0.2734, 0.125, 0.5699], ["O", 0.546, 0.6384, 0.553], ["O", 0.3186, 0.4546, 0.338], ["P", 0.5889, 0.0237, 0.2814], ["O", 0.7501, 0.5709, 0.4907], ["O", 0.0369, 0.8219, 0.5739], ["P", 0.7358, 0.1125, 0.7863], ["O", 0.3033, 0.5175, 0.0079], ["P", 0.4798, 0.8767, 0.741], ["O", 0.1594, 0.9738, 0.6061], ["O", 0.2553, 0.331, 0.0051], ["O", 0.2034, 0.5312, 0.188], ["O", 0.6959, 0.0352, 0.2371], ["O", 0.5434, 0.5455, 0.3392], ["P", 0.9048, 0.5111, 0.2209], ["P", 0.0782, 0.9768, 0.3846], ["P", 0.9753, 0.733, 0.1752], ["P", 0.3552, 0.4043, 0.0305], ["O", 0.1165, 0.8604, 0.3983], ["P", 0.3089, 0.6149, 0.9351], ["O", 0.921, 0.4712, 0.4594], ["O", 0.457, 0.7892, 0.8302], ["O", 0.3757, 0.6465, 0.3905], ["O", 0.4896, 0.8063, 0.4644], ["O", 0.402, 0.1766, 0.0793], ["O", 0.3326, 0.5618, 0.8228], ["P", 0.3036, 0.4943, 0.229], ["O", 0.5459, 0.3011, 0.4299], ["O", 0.7328, 0.8406, 0.8886], ["P", 0.0214, 0.4255, 0.3932], ["O", 0.3991, 0.5827, 0.2072], ["O", 0.1133, 0.474, 0.4465]]}, "structure_after_r2scan": {"lattice_angstrom": [[12.89, -0.506, -0.194], [-0.506, 11.719, -0.094], [-0.194, -0.094, 12.827]], "sites_fractional": [["O", 0.2146, 0.4895, 0.6377], ["O", 0.9774, 0.1777, 0.8671], ["O", 0.5266, 0.8424, 0.6457], ["O", 0.7591, 0.0671, 0.834], ["O", 0.9676, 0.9137, 0.6606], ["O", 0.9693, 0.3644, 0.9087], ["O", 0.4811, 0.441, 0.9942], ["O", 0.9218, 0.2731, 0.2891], ["P", 0.6531, 0.8893, 0.0004], ["O", 0.5918, 0.9058, 0.3272], ["P", 0.932, 0.286, 0.8034], ["O", 0.5395, 0.0548, 0.204], ["O", 0.9797, 0.3205, 0.7073], ["P", 0.8026, 0.4776, 0.3989], ["Tb", 0.8122, 0.1983, 0.1543], ["O", 0.7299, 0.8286, 0.079], ["P", 0.2466, 0.9697, 0.5304], ["O", 0.3807, 0.689, 0.6003], ["O", 0.3911, 0.1592, 0.4359], ["O", 0.6381, 0.007, 0.0275], ["P", 0.3252, 0.2048, 0.5297], ["P", 0.2674, 0.4737, 0.738], ["P", 0.4433, 0.8077, 0.943], ["O", 0.3345, 0.3663, 0.1195], ["O", 0.8296, 0.4022, 0.1222], ["O", 0.7212, 0.3797, 0.3967], ["P", 0.0156, 0.2579, 0.9653], ["O", 0.3988, 0.6783, 0.9542], ["O", 0.3843, 0.8973, 0.9814], ["O", 0.9835, 0.4727, 0.2409], ["P", 0.4768, 0.8407, 0.3507], ["O", 0.4815, 0.7305, 0.2783], ["O", 0.9588, 0.6786, 0.3679], ["O", 0.1928, 0.0063, 0.4229], ["O", 0.215, 0.1749, 0.8033], ["O", 0.9835, 0.2287, 0.0703], ["P", 0.4977, 0.2094, 0.3874], ["O", 0.0649, 0.7351, 0.1742], ["O", 0.202, 0.3917, 0.8126], ["P", 0.2214, 0.2741, 0.8711], ["O", 0.4048, 0.4517, 0.5388], ["O", 0.812, 0.2678, 0.8011], ["O", 0.3953, 0.9137, 0.3245], ["Tb", 0.6078, 0.4888, 0.4978], ["P", 0.0322, 0.8851, 0.5765], ["P", 0.056, 0.7019, 0.4291], ["P", 0.5338, 0.1869, 0.1631], ["O", 0.3315, 0.8988, 0.5236], ["O", 0.9209, 0.8068, 0.0469], ["O", 0.6255, 0.2188, 0.8502], ["Tb", 0.2392, 0.4761, 0.4532], ["O", 0.8579, 0.0034, 0.1139], ["P", 0.4852, 0.7326, 0.5724], ["P", 0.4411, 0.3896, 0.6321], ["O", 0.5848, 0.981, 0.7824], ["O", 0.1303, 0.6138, 0.4486], ["O", 0.7818, 0.2038, 0.9837], ["O", 0.5558, 0.7982, 0.0008], ["O", 0.3751, 0.4192, 0.7322], ["O", 0.5699, 0.1058, 0.3918], ["O", 0.8933, 0.612, 0.1285], ["O", 0.5538, 0.4067, 0.6563], ["P", 0.8445, 0.8785, 0.1134], ["P", 0.4408, 0.6034, 0.3134], ["O", 0.2472, 0.2822, 0.4985], ["O", 0.3942, 0.9731, 0.7294], ["O", 0.1381, 0.2774, 0.9615], ["O", 0.4769, 0.2326, 0.2714], ["O", 0.6439, 0.2389, 0.1698], ["O", 0.0536, 0.981, 0.2752], ["O", 0.8061, 0.5286, 0.2814], ["P", 0.7036, 0.9531, 0.7908], ["O", 0.4051, 0.2542, 0.6171], ["O", 0.7459, 0.8994, 0.7019], ["O", 0.8734, 0.8081, 0.2139], ["O", 0.011, 0.9454, 0.4667], ["O", 0.1968, 0.6779, 0.9503], ["O", 0.2772, 0.0941, 0.5798], ["O", 0.5718, 0.655, 0.5707], ["O", 0.312, 0.3892, 0.3129], ["P", 0.6148, 0.0336, 0.2975], ["O", 0.7759, 0.5678, 0.4742], ["O", 0.0331, 0.7555, 0.5444], ["P", 0.7304, 0.193, 0.8775], ["O", 0.2932, 0.4996, 0.9837], ["P", 0.4829, 0.9067, 0.7396], ["O", 0.1537, 0.9254, 0.5993], ["O", 0.3261, 0.3016, 0.9347], ["O", 0.201, 0.4986, 0.1855], ["O", 0.726, 0.0629, 0.2804], ["O", 0.5342, 0.5476, 0.3531], ["P", 0.8758, 0.4964, 0.1898], ["P", 0.0905, 0.9379, 0.373], ["P", 0.9558, 0.734, 0.1493], ["P", 0.3737, 0.4038, 0.0105], ["O", 0.1237, 0.8119, 0.3813], ["P", 0.2861, 0.6167, 0.9287], ["O", 0.916, 0.438, 0.4178], ["O", 0.4728, 0.8055, 0.824], ["O", 0.3526, 0.6131, 0.3848], ["O", 0.4982, 0.7996, 0.4621], ["O", 0.4615, 0.1926, 0.0757], ["O", 0.2943, 0.5844, 0.806], ["P", 0.2986, 0.4501, 0.212], ["O", 0.5392, 0.3058, 0.4533], ["O", 0.7036, 0.8695, 0.8918], ["P", 0.9841, 0.3771, 0.3329], ["O", 0.3989, 0.5472, 0.2064], ["O", 0.0902, 0.3746, 0.3772]]}, "run_times": ["r²SCAN and HSE06 on the channel's crystal in our DFT code (4 atoms): 11 s on 16 vCPUs (Intel Xeon).", "melt, quench and vibrations of the glass with PET-MAD, 6 runs (109 atoms): 828 to 916 s each on 4 vCPUs (Intel Xeon).", "r²SCAN relaxation of the glass in our DFT code, 6 runs (109 atoms): 423 to 2,492 s each on 16 vCPUs (Intel Xeon).", "levels of the glass in our DFT code, once with HSE06 and twice with dielectric-dependent PBE0, 6 runs (109 atoms): 399 to 533 s each on 16 vCPUs (Intel Xeon).", "melt and quench of the insulator on the channel with PET-MAD, 10 runs (286 atoms): 1,171 to 1,795 s each on 16 vCPUs (AMD EPYC).", "r²SCAN relaxation of the stack in our DFT code, 10 runs (376 atoms): 745 to 2,177 s each on 16 vCPUs (Intel Xeon)."]}